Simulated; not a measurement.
{"material": "amorphous SiO₂/largely crystalline HfO₂ with an oxide layer of 50% Lu and 50% Sr", "family": "dipole layers between amorphous silica and largely crystalline hafnia", "design": {"dopant": "Sr", "codopant": "Lu", "share": 50}, "added_cations_1e14_per_cm2": {"Lu": 3.63, "Sr": 3.63}, "method": "Learned potentials made this structure. NEP89 quenched the two films, and PET-MAD relaxed them, and then, with every mass set to 25 u, melted the middle of the stack at 5000 K, held it at 3200 K for 4.5 ps, cooled it to 1400 K in 9 ps and then to 100 K, and relaxed it. r²SCAN at 500 eV (PAW, Γ point, dipole correction) then relaxed it for up to 12 steps, towards 0.12 eV/Å. Atoms tagged 0 stayed where the potentials put them, and those tagged 2 moved as one body. The undoped stacks' and crystalline oxides' values were calculated beforehand in the DFT code, with the same PAW files. A threshold shift is the vacuum step of a blank, which is the same stack with a layer of HfO₂, less this stack's.", "check_against_measurements": "This method missed its check: for six elements, differences between mean shifts were 0.32 V off, where 0.25 was allowed and predicting no change gives 0.44. That supports a large change's direction, and not its size. The other quantities are unchecked. No measured shift was compared for Lu. Measured with Sr alone, in other stacks: the most negative of five caps of unknown dose (Kirsch et al., Applied Physics Letters, 2008), whose shifts were 0.25 to 0.6 V in size (Sivasubramani et al., VLSI Symposium 2007).", "limits": "There is no silicon channel, gate metal or fixed charge, and the layer was put at the interface by hand. The potentials have no explicit long-range electrostatics. PET-MAD's energies favour large dipoles more than r²SCAN's do, so it probably exaggerates differences between layers. The slab's free faces can set its gap. The melt's height is fixed by an assumed volume for each oxide, which the added thickness mostly repeats.", "note": "This is one small glass. Its step scatters from glass to glass by 0.6 to 1.2 V, depending on the layer, so only the mean of many is a prediction. A state's shares are as the DFT code divides it among the atoms, and another division would give other shares.", "zero_of_the_shifts": "The blank only adds HfO₂ to HfO₂, which should shift nothing, yet its vacuum step lies 0.26 ± 0.05 V from that of the stack with no layer, for an unknown cause. So the zero of these shifts is unsure by about that much, and those from the blank were mostly more negative than the measured ones.", "threshold_shift_of_all_cells_V": {"mean": -0.801, "standard_error": 0.08, "cells": 128, "mean_from_the_stack_with_no_layer": -0.537}, "r2SCAN": {"vacuum_step_hafnia_less_silica_eV": -0.853, "slab_gap_eV": 4.298, "highest_filled_state_shares": {"O": 0.95, "Si": 0.0, "Hf": 0.05, "Lu": 0.0, "Sr": 0.0}, "lowest_empty_state_shares": {"O": 0.49, "Si": 0.0, "Hf": 0.49, "Lu": 0.01, "Sr": 0.01}, "threshold_shift_V": 0.105, "largest_force_left_eV_per_angstrom": 0.097, "dopants": {"Lu": {"effective_coordination_number": 5.16, "oxygen_bond_angstrom": 2.22, "share_of_its_oxygens_on_Si": 0.5, "share_of_its_oxygens_on_Hf": 0.65}, "Sr": {"effective_coordination_number": 5.11, "oxygen_bond_angstrom": 2.549, "share_of_its_oxygens_on_Si": 0.64, "share_of_its_oxygens_on_Hf": 0.55}}, "Si_O_Si_bridges": 40, "oxygens_on_one_Si": 16, "O_O_bonds": 0}, "structure_from_the_learned_potentials": {"cell_angstrom": [10.5, 10.5, 29.0], "elements": "O Si Si O Si Si O O O O O O O O Si Si O Si O O Si O Si O O O O O O O O O Si Si Si Si O Si O O O O O O O O O Si Si Si O O Si O Si Si Si O O Si O Si O O O O O O O O Si O O O O Hf O Hf Hf O O Hf O O Hf O O O O O O O O O Hf O O O O Hf Hf O Hf Hf Hf O O Hf O Hf O O Hf Hf Hf O Hf O Hf Hf O Hf O O O O O O O O O O O O Hf O O Hf O O Hf Hf O O Lu O Sr O O Sr O O Sr O Lu O Lu O Sr O Lu O", "tags": "001111010100100111101010100001111000001110011111100001000101111000001001212112212111211222221112121212211222212222211212111111122121111222211212111111111111111111", "positions_angstrom": [[3.792, 8.636, 7.869], [7.759, 6.128, 6.136], [8.55, 1.068, 8.829], [3.228, 9.813, 17.226], [10.304, 8.897, 9.023], [1.255, 8.377, 11.685], [2.529, 9.743, 5.94], [3.85, 5.327, 10.032], [0.84, 8.974, 7.743], [9.737, 7.395, 9.051], [9.82, 1.981, 8.271], [0.315, 0.647, 6.251], [0.678, 9.19, 10.372], [5.934, 2.507, 5.845], [5.158, 8.145, 8.61], [6.711, 9.003, 11.53], [8.126, 2.182, 12.808], [3.046, 1.518, 9.231], [9.803, 4.705, 15.078], [5.305, 6.587, 8.228], [9.931, 4.356, 16.661], [7.894, 6.068, 7.747], [5.32, 5.262, 13.15], [7.062, 10.428, 5.799], [5.905, 1.68, 11.208], [6.581, 5.103, 5.687], [7.075, 1.338, 7.997], [5.059, 8.904, 5.562], [7.426, 7.683, 5.726], [4.579, 7.883, 10.175], [2.129, 7.073, 11.028], [5.955, 9.843, 10.212], [7.475, 1.328, 11.609], [0.003, 4.905, 6.274], [1.467, 10.311, 7.024], [2.9, 5.617, 6.069], [6.392, 8.9, 7.867], [5.436, 4.038, 6.153], [5.874, 8.64, 12.863], [4.492, 3.937, 13.617], [8.341, 1.648, 10.3], [0.161, 3.307, 6.121], [8.515, 2.015, 5.948], [3.644, 3.27, 16.831], [2.231, 9.143, 12.705], [2.445, 2.815, 9.905], [10.352, 4.977, 12.47], [9.316, 1.714, 13.801], [5.137, 0.731, 10.069], [7.073, 1.446, 6.379], [10.377, 5.223, 7.873], [4.625, 1.343, 8.577], [3.629, 8.592, 6.233], [9.035, 5.126, 10.102], [6.535, 8.962, 6.228], [9.963, 1.967, 6.651], [4.356, 5.309, 8.492], [6.72, 5.132, 12.431], [9.2, 5.596, 5.553], [0.31, 4.31, 13.838], [3.568, 0.622, 10.596], [3.743, 6.723, 10.929], [9.109, 10.03, 8.83], [1.372, 5.433, 5.601], [4.016, 4.548, 5.482], [2.956, 5.472, 7.694], [5.168, 4.098, 7.768], [2.117, 0.875, 8.098], [9.928, 0.224, 13.67], [3.246, 7.139, 5.661], [9.157, 5.873, 8.726], [0.171, 2.641, 13.663], [4.192, 7.523, 23.518], [7.921, 9.465, 15.429], [0.694, 10.337, 23.474], [5.967, 10.496, 19.45], [2.457, 7.926, 18.691], [0.694, 3.717, 21.984], [4.194, 8.969, 21.997], [3.757, 4.068, 19.695], [5.946, 5.132, 21.502], [9.617, 8.808, 14.181], [9.412, 8.345, 18.064], [4.525, 1.15, 18.784], [4.193, 3.716, 21.986], [4.247, 6.262, 12.361], [1.853, 4.511, 14.221], [5.946, 10.382, 21.512], [0.693, 5.083, 23.459], [7.691, 10.336, 23.473], [7.696, 5.084, 23.459], [2.444, 5.131, 21.503], [2.004, 1.369, 18.295], [7.557, 7.796, 10.963], [2.591, 10.098, 19.214], [7.691, 2.279, 23.515], [4.822, 8.853, 15.417], [7.691, 7.524, 23.517], [9.714, 0.374, 17.459], [5.943, 6.379, 23.089], [4.106, 1.265, 16.726], [4.192, 2.277, 23.517], [0.694, 8.971, 21.999], [9.208, 4.665, 19.337], [3.14, 6.142, 19.622], [2.444, 2.602, 21.701], [9.444, 7.856, 21.707], [7.693, 8.97, 21.998], [9.442, 10.383, 21.517], [7.545, 7.691, 18.23], [5.943, 7.856, 21.706], [2.443, 10.383, 21.514], [9.443, 6.378, 23.089], [9.442, 1.135, 23.098], [2.443, 6.378, 23.089], [10.091, 5.748, 17.523], [4.408, 8.049, 17.298], [0.693, 2.279, 23.513], [9.38, 10.059, 19.205], [5.943, 1.132, 23.096], [4.278, 9.218, 19.925], [6.441, 7.884, 14.71], [10.422, 7.903, 12.504], [0.665, 8.644, 15.437], [7.623, 0.822, 18.678], [0.61, 3.814, 19.797], [8.701, 3.728, 17.508], [9.442, 2.604, 21.703], [4.197, 10.335, 23.471], [7.774, 6.059, 19.199], [4.194, 5.082, 23.459], [2.157, 5.451, 18.112], [0.732, 9.542, 19.828], [6.467, 7.107, 16.656], [7.834, 0.654, 16.568], [9.444, 5.131, 21.501], [5.942, 2.603, 21.702], [7.692, 3.718, 21.984], [2.444, 7.857, 21.707], [0.777, 3.458, 16.885], [2.145, 3.38, 18.496], [2.443, 1.134, 23.096], [7.666, 9.038, 19.896], [0.693, 7.523, 23.518], [0.99, 7.33, 17.228], [4.803, 6.526, 18.675], [3.239, 2.08, 12.77], [2.963, 7.079, 16.049], [7.646, 10.28, 12.031], [5.988, 4.268, 18.601], [5.371, 6.069, 14.59], [5.981, 1.364, 16.292], [0.797, 1.215, 16.022], [8.818, 1.863, 15.327], [8.487, 6.165, 11.997], [8.269, 7.327, 13.938], [3.49, 4.97, 15.391], [7.783, 3.534, 19.957], [1.046, 4.683, 10.247], [3.05, 0.805, 14.979], [2.822, 9.109, 14.728], [6.042, 9.219, 17.912]]}, "structure_after_r2SCAN": {"cell_angstrom": [10.5, 10.5, 29.0], "elements": "O Si Si O Si Si O O O O O O O O Si Si O Si O O Si O Si O O O O O O O O O Si Si Si Si O Si O O O O O O O O O Si Si Si O O Si O Si Si Si O O Si O Si O O O O O O O O Si O O O O Hf O Hf Hf O O Hf O O Hf O O O O O O O O O Hf O O O O Hf Hf O Hf Hf Hf O O Hf O Hf O O Hf Hf Hf O Hf O Hf Hf O Hf O O O O O O O O O O O O Hf O O Hf O O Hf Hf O O Lu O Sr O O Sr O O Sr O Lu O Lu O Sr O Lu O", "tags": "001111010100100111101010100001111000001110011111100001000101111000001001212112212111211222221112121212211222212222211212111111122121111222211212111111111111111111", "positions_angstrom": [[3.792, 8.636, 7.869], [7.759, 6.128, 6.136], [8.55, 1.058, 8.813], [3.272, 9.923, 17.08], [10.293, 8.902, 9.006], [1.272, 8.421, 11.616], [2.529, 9.743, 5.94], [3.854, 5.343, 10.03], [0.84, 8.974, 7.743], [9.76, 7.386, 9.058], [9.82, 1.981, 8.271], [0.315, 0.647, 6.251], [0.672, 9.249, 10.331], [5.934, 2.507, 5.845], [5.158, 8.145, 8.61], [6.724, 9.04, 11.479], [8.119, 2.259, 12.748], [3.054, 1.52, 9.221], [9.829, 4.752, 14.912], [5.305, 6.587, 8.228], [9.962, 4.428, 16.5], [7.894, 6.068, 7.747], [5.348, 5.321, 13.079], [7.062, 10.428, 5.799], [5.906, 1.729, 11.162], [6.581, 5.103, 5.687], [7.075, 1.338, 7.997], [5.059, 8.904, 5.562], [7.426, 7.683, 5.726], [4.601, 7.899, 10.172], [2.124, 7.115, 10.952], [5.959, 9.873, 10.18], [7.464, 1.368, 11.583], [0.003, 4.905, 6.274], [1.467, 10.311, 7.024], [2.9, 5.617, 6.069], [6.392, 8.9, 7.867], [5.436, 4.038, 6.153], [5.862, 8.629, 12.773], [4.538, 3.993, 13.553], [8.359, 1.623, 10.282], [0.161, 3.307, 6.121], [8.515, 2.015, 5.948], [3.687, 3.371, 16.702], [2.269, 9.192, 12.603], [2.469, 2.838, 9.871], [10.43, 5.075, 12.35], [9.36, 1.784, 13.674], [5.134, 0.753, 10.062], [7.073, 1.446, 6.379], [10.377, 5.223, 7.873], [4.625, 1.343, 8.577], [3.629, 8.592, 6.233], [9.021, 5.113, 10.084], [6.535, 8.962, 6.228], [9.963, 1.967, 6.651], [4.356, 5.309, 8.492], [6.723, 5.236, 12.31], [9.2, 5.596, 5.553], [0.361, 4.364, 13.699], [3.567, 0.645, 10.593], [3.735, 6.754, 10.91], [9.093, 10.017, 8.783], [1.372, 5.433, 5.601], [4.016, 4.548, 5.482], [2.956, 5.472, 7.694], [5.168, 4.098, 7.768], [2.117, 0.875, 8.098], [9.952, 0.29, 13.518], [3.246, 7.139, 5.661], [9.157, 5.873, 8.726], [0.212, 2.704, 13.48], [4.228, 7.647, 23.353], [7.959, 9.552, 15.314], [0.731, 10.461, 23.308], [6.004, 10.612, 19.288], [2.489, 8.033, 18.558], [0.73, 3.841, 21.818], [4.231, 9.093, 21.831], [3.793, 4.181, 19.541], [5.982, 5.256, 21.336], [9.647, 8.889, 14.093], [9.482, 8.421, 17.942], [4.57, 1.267, 18.62], [4.229, 3.84, 21.82], [4.2, 6.298, 12.353], [1.901, 4.537, 14.101], [5.982, 10.506, 21.346], [0.729, 5.207, 23.293], [7.728, 10.461, 23.307], [7.732, 5.208, 23.293], [2.48, 5.255, 21.337], [2.043, 1.472, 18.147], [7.62, 7.878, 10.896], [2.623, 10.208, 19.065], [7.727, 2.403, 23.349], [4.882, 8.943, 15.304], [7.727, 7.648, 23.351], [9.757, 0.448, 17.305], [5.979, 6.503, 22.923], [4.16, 1.371, 16.57], [4.228, 2.401, 23.351], [0.73, 9.095, 21.833], [9.242, 4.749, 19.17], [3.17, 6.245, 19.468], [2.48, 2.726, 21.536], [9.48, 7.98, 21.541], [7.73, 9.094, 21.832], [9.478, 10.507, 21.351], [7.602, 7.793, 18.102], [5.979, 7.98, 21.54], [2.479, 10.507, 21.348], [9.479, 6.502, 22.923], [9.478, 1.26, 22.932], [2.479, 6.503, 22.923], [10.117, 5.829, 17.344], [4.451, 8.164, 17.181], [0.73, 2.403, 23.347], [9.43, 10.159, 19.054], [5.979, 1.256, 22.93], [4.325, 9.333, 19.751], [6.487, 7.935, 14.62], [10.448, 7.95, 12.441], [0.705, 8.762, 15.328], [7.668, 0.922, 18.524], [0.646, 3.916, 19.641], [8.727, 3.806, 17.341], [9.479, 2.728, 21.537], [4.234, 10.459, 23.305], [7.822, 6.157, 19.052], [4.231, 5.207, 23.293], [2.183, 5.557, 17.956], [0.773, 9.657, 19.68], [6.52, 7.182, 16.551], [7.875, 0.753, 16.434], [9.48, 5.255, 21.335], [5.978, 2.728, 21.536], [7.728, 3.842, 21.818], [2.48, 7.981, 21.541], [0.817, 3.548, 16.734], [2.186, 3.482, 18.35], [2.48, 1.258, 22.93], [7.706, 9.148, 19.734], [0.73, 7.647, 23.352], [1.023, 7.423, 17.096], [4.828, 6.622, 18.527], [3.206, 2.198, 12.684], [2.99, 7.194, 15.909], [7.606, 10.329, 12.042], [6.032, 4.378, 18.416], [5.429, 6.126, 14.514], [6.036, 1.495, 16.152], [0.848, 1.288, 15.892], [8.912, 1.94, 15.212], [8.535, 6.241, 11.944], [8.318, 7.391, 13.867], [3.518, 5.073, 15.286], [7.816, 3.633, 19.788], [1.088, 4.733, 10.171], [3.09, 0.899, 14.842], [2.873, 9.182, 14.621], [6.088, 9.324, 17.76]]}, "run_times": ["melt and quench of 2 cells with the learned potential PET-MAD, 64 runs (162 atoms): 1,963 to 6,374 s each on 4 vCPUs (AMD EPYC, Intel Xeon).", "r²SCAN relaxation, 128 runs (162 atoms): 132 to 959 s each on 16 vCPUs (AMD EPYC, Intel Xeon).", "HSE06 single point, 4 runs (162 atoms): 443 to 1,154 s each on 16 vCPUs (AMD EPYC, Intel Xeon)."]}